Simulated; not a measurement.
{"guest": "N", "face": "IrSi(011)", "about": "N in place of Si, from the face inwards. That bears on whether it gathers at the face of a growing film of IrSi, or is buried in it. The face was cut from the crystal with a = 5.56, b = 3.29, c = 6.27 Å, with Si outermost.", "method": "Plane-wave PAW DFT in VASP 6.6.1, with its usual datasets at 450 eV. rev-vdW-DF2 made the structures, from the proposals of the learned potential PET-MAD. RPBE, BEEF-vdW and r²SCAN+rVV10 are single points on those, with all lengths scaled to each one's own lattice. The face is an ideal one, in a small cell with no other defect, and energies are electronic unless they say otherwise. The slab is Ir32Si32, 10.3 Å thick with its lowest 20 atoms held, in a cell of 0.79 nm² by 24.1 Å. Its k-mesh is 3×3 for structures and 4×4 shifted for energies, which are extrapolated from a Gaussian smearing of 0.2 eV, and have a dipole correction. The slab's runs have no spin, and each state was tested for a magnet from one start in rev-vdW-DF2. Against rev-vdW-DF2's, lengths are +0.6% in RPBE, +0.3% in BEEF-vdW, -0.5% in r²SCAN+rVV10. The guest is counted from NH3 less 3/2 H2, in the gas, and the atom that it replaces from solid Si, which needn't be in equilibrium with this compound.", "search": "One Si atom was replaced in each of 4 of its planes. At each site, PET-MAD relaxed 32 starts up to 1.5 Å off the site, and DFT the lowest one or two that stayed within 2.4 Å of it and left the other atoms on theirs. Any structure in which whole planes of the film had slid was set aside, even if lower, since these values are for the unfaulted film. The guest may be lower between the atoms, on top of the face, or where a neighbour has filled the site, none of which is sought here, and nor is any barrier.", "known_errors": ["Our check against measurements, mostly quoted ones, had only lone atoms in pure metals, with no halogen and only two on a lattice site. It added the interstitials' zero-point energies. For the deepest H's energy against the enthalpy of solution in the bulk, in 14 cases (H), rev-vdW-DF2 was off by a mean 0.11 eV (24% of their mean size), and by 21% in the changes between them, which met our mark. The first figure is 42% in RPBE, 52% in BEEF-vdW and 23% in r²SCAN+rVV10. For the face's state against the deepest, beside the enthalpy of segregation, in 15 cases (C, S, Si and H), rev-vdW-DF2 was off by a mean 0.29 eV (23% of their mean size), and by 56% in the changes between them, which missed our mark. The first figure is 25% in RPBE, 25% in BEEF-vdW and 30% in r²SCAN+rVV10. Those on a lattice site were off by 0.70 eV (50%) and 0.75 eV (79%), against measurements that we had marked beforehand as weak.", "In random samples, the differences between a case's states and tops moved by a mean 0.01 eV (1% of their mean size) and at most 0.10 eV, in 174 cases, with two more k-points each way in rev-vdW-DF2. Lone atoms' formation energies then moved by a mean 0.01 eV (1% of their mean size) and at most 0.14 eV, in 171 cases. The Bader charges' grid wasn't tested.", "Our DFT code, a second code with its own datasets, differed on the energies between states and tops by a mean 0.02 eV (1% of their mean size) and at most 0.14 eV, in 122 cases, and in r²SCAN+rVV10 by a mean 0.02 eV (1% of their mean size) and at most 0.15 eV, in 122 cases. It didn't repeat the formation energies.", "On lattice sites, a larger slab moved those differences in rev-vdW-DF2 by a mean 0.11 eV (13% of their mean size) and at most 0.53 eV, in 18 cases, and the formation energies by a mean 0.09 eV (5% of their mean size) and at most 0.59 eV, in 20 cases.", "Between the atoms, a larger slab moved those differences in rev-vdW-DF2 by a mean 0.08 eV (4% of their mean size) and at most 0.37 eV, in 9 cases, and the formation energies by a mean 0.05 eV (4% of their mean size) and at most 0.20 eV, in 9 cases.", "With three times the starts, on the same potential, 1 of 119 states and 1 of 15 tops were new or over 0.05 eV lower."], "sites": [{"site_under_the_outermost_atoms_Å": 0.0, "the_guest_lies": "in the site", "formation_energy_eV": {"rev-vdW-DF2": 3.62, "RPBE": 3.87, "BEEF-vdW": 3.6, "r²SCAN+rVV10": 3.94, "range": "0.34 eV, 9% of their mean size", "signs": "agree"}, "energy_over_that_at_4.5_Å_eV": {"rev-vdW-DF2": -1.47, "RPBE": -1.61, "BEEF-vdW": -1.59, "r²SCAN+rVV10": -1.57, "range": "0.14 eV, 9% of their mean size", "signs": "agree"}, "in_rev-vdW-DF2": {"move_off_the_site_Å": 0.69, "height_over_the_clean_face's_outermost_atoms_Å": 0.16, "nearest_neighbours_Å": {"Ir": [1.88, 1.97]}, "bader_charge_e": -0.66, "largest_move_of_a_film_atom_Å": 0.26, "it_and_its_neighbours_Å": "N 0.00 0.00 0.16; Ir -0.44 1.61 -0.71; Ir 1.82 -0.06 -0.59"}}, {"site_under_the_outermost_atoms_Å": 1.5, "the_guest_lies": "beside or over the vacancy, rather than in it", "formation_energy_eV": {"rev-vdW-DF2": 4.43, "RPBE": 4.67, "BEEF-vdW": 4.36, "r²SCAN+rVV10": 4.72, "range": "0.36 eV, 8% of their mean size", "signs": "agree"}, "energy_over_that_at_4.5_Å_eV": {"rev-vdW-DF2": -0.66, "RPBE": -0.82, "BEEF-vdW": -0.84, "r²SCAN+rVV10": -0.79, "range": "0.18 eV, 23% of their mean size", "signs": "agree"}, "in_rev-vdW-DF2": {"move_off_the_site_Å": 2.01, "height_over_the_clean_face's_outermost_atoms_Å": 0.38, "nearest_neighbours_Å": {"Si": [1.73], "Ir": [2.01, 2.03]}, "bader_charge_e": -1.26, "largest_move_of_a_film_atom_Å": 1.18, "it_and_its_neighbours_Å": "N 0.00 0.00 0.38; Si -1.02 -1.22 -0.31; Ir 1.77 -0.11 -0.59; Ir -0.49 1.77 -0.51"}}, {"site_under_the_outermost_atoms_Å": 2.7, "the_guest_lies": "beside or over the vacancy, rather than in it", "formation_energy_eV": {"rev-vdW-DF2": 4.31, "RPBE": 4.83, "BEEF-vdW": 4.55, "r²SCAN+rVV10": 4.69, "range": "0.52 eV, 11% of their mean size", "signs": "agree"}, "energy_over_that_at_4.5_Å_eV": {"rev-vdW-DF2": -0.78, "RPBE": -0.66, "BEEF-vdW": -0.64, "r²SCAN+rVV10": -0.82, "range": "0.18 eV, 25% of their mean size", "signs": "agree"}, "in_rev-vdW-DF2": {"move_off_the_site_Å": 0.97, "height_over_the_clean_face's_outermost_atoms_Å": -2.55, "nearest_neighbours_Å": {"Ir": [1.99, 2.01, 2.03, 2.04]}, "bader_charge_e": -0.76, "largest_move_of_a_film_atom_Å": 1.11, "it_and_its_neighbours_Å": "N 0.00 0.00 -2.55; Ir 1.09 1.39 -1.63; Ir -0.19 -0.96 -0.80; Ir -1.56 0.31 -3.82; Ir 0.79 -1.63 -3.49"}}, {"site_under_the_outermost_atoms_Å": 4.5, "the_guest_lies": "beside or over the vacancy, rather than in it", "formation_energy_eV": {"rev-vdW-DF2": 5.09, "RPBE": 5.48, "BEEF-vdW": 5.19, "r²SCAN+rVV10": 5.51, "range": "0.42 eV, 8% of their mean size", "signs": "agree"}, "in_rev-vdW-DF2": {"move_off_the_site_Å": 0.88, "height_over_the_clean_face's_outermost_atoms_Å": -4.57, "nearest_neighbours_Å": {"Ir": [2.01, 2.02, 2.03]}, "bader_charge_e": -0.71, "largest_move_of_a_film_atom_Å": 0.19, "it_and_its_neighbours_Å": "N 0.00 0.00 -4.57; Ir 1.62 -0.20 -3.39; Ir -0.72 1.69 -3.73; Ir 0.35 0.75 -6.42"}}], "run_times": ["rev-vdW-DF2 single points on a crystal at several volumes in VASP, 2 runs (2 to 8 atoms): 395 to 931 s each on 16 vCPUs (AMD EPYC).", "RPBE single points on a crystal at several volumes in VASP, 2 runs (2 to 8 atoms): 23 to 225 s each on 16 vCPUs (AMD EPYC).", "BEEF-vdW single points on a crystal at several volumes in VASP, 2 runs (2 to 8 atoms): 395 to 875 s each on 16 vCPUs (AMD EPYC).", "r²SCAN+rVV10 single points on a crystal at several volumes in VASP, 2 runs (2 to 8 atoms): 367 to 589 s each on 16 vCPUs (AMD EPYC).", "a search with the learned potential PET-MAD, 5 runs (64 atoms): 37 to 81 s each on 16 vCPUs (AMD EPYC, Intel Xeon).", "rev-vdW-DF2 relaxation of a slab in VASP, with the learned potential PET-MAD choosing the steps, 10 runs (64 atoms): 789 to 1,735 s each on 16 vCPUs (AMD EPYC, Intel Xeon).", "rev-vdW-DF2 single point on a slab in VASP, with Bader's charges by critic2, 8 runs (64 atoms): 327 to 707 s each on 16 vCPUs (AMD EPYC, Intel Xeon).", "RPBE, BEEF-vdW and r²SCAN+rVV10 single points on a slab in VASP, 5 runs (64 atoms): 1,524 to 3,200 s each on 16 vCPUs (AMD EPYC).", "rev-vdW-DF2 test for spin in VASP, 5 runs (64 atoms): 1,032 to 1,861 s each on 16 vCPUs (AMD EPYC).", "rev-vdW-DF2 relaxation of a molecule, and its single points in four functionals, in VASP, 2 runs (2 to 4 atoms): 132 to 197 s each on 16 vCPUs (AMD EPYC, Intel Xeon)."]}